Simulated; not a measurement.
{"formula": "TaV2Ga2", "space_group": "C2/m", "property": "relaxed structure and formation energy", "method": {"name": "r²SCAN", "program": "dft", "known_error": "On alloys and other crystals with few anions or none in our tests, it missed measured formation enthalpies by 0.05 eV per atom and volumes by 1.5% on average. Its competing phases and elements may have used any of our builds. Put on one zero, their energies agreed within 0.13 meV per atom in nine of ten, but about one magnetic run in fifty ended in another state."}, "notes": ["A learned potential took the relaxation's first steps, and DFT finished it. No distortion of lower symmetry was looked for, except any that an order of spins or orbitals brings, so the crystal may be unstable against one.", "The values with spin–orbit coupling rest on a further run, with no atom moved. All the others leave it out.", "The hull is built from a list of measured and predicted phases of these elements, in the same method. Most of those were relaxed by a learned potential and then loosely by DFT, which in a few left the potential's cell as it was.", "In our tests the cohesive energies of 22 transition metals missed by 0.4 eV per atom on average, and a compound carries its elements' errors in proportion.", "The states at the Fermi level are averaged over about 0.1 eV.", "The formation energy is relative to bcc Ta, bcc V and α-Ga.", "Our list of phases has no other structure of this formula, so none was compared."], "values": {"formation_energy_eV_per_atom": -0.215, "energy_above_hull_meV_per_atom": 101, "cohesive_energy_eV_per_atom": 4.81, "band_gap_eV": 0.0, "states_at_fermi_level_per_eV_per_atom": 0.5, "unenhanced_sommerfeld_coefficient_mJ_per_K2_per_mol_of_atoms": 1.18, "density_g_per_cm3": 9.47, "volume_Å3_per_atom": 14.81, "magnetic_order": "none", "formation_energy_with_spin_orbit_eV_per_atom": -0.215, "band_gap_with_spin_orbit_eV": 0.0, "states_at_fermi_level_with_spin_orbit_per_eV_per_atom": 0.5, "dimensions_of_bonding": 3, "is_polar": false, "nearest_neighbours_Å": {"V–Ga": 2.63, "Ta–V": 2.66}, "neighbours": {"Ta": "6 V (4 at 2.66 and 2 at 3.09 Å), 6 Ga (4 at 2.72 and 2 at 2.89 Å) and 2 Ta at 3.42 Å", "V": "6 Ga (5 at 2.63 to 2.75 and 1 at 3.13 Å), 3 V (2 at 2.64 and 1 at 3.01 Å) and 3 Ta (2 at 2.66 and 1 at 3.09 Å)", "Ga": "6 V (5 at 2.63 to 2.75 and 1 at 3.13 Å), 3 Ta (2 at 2.72 and 1 at 2.89 Å) and 3 Ga (1 at 2.78 and 2 at 2.92 Å)"}, "lowest_mixture_of_other_formulas": [{"formula": "VGa", "space_group": "P4/mmm", "share_of_atoms": 0.4, "formation_energy_eV_per_atom": -0.301, "structure_is_by_analogy": true}, {"formula": "Ta3Ga2", "space_group": "P4/mbm", "share_of_atoms": 0.333, "formation_energy_eV_per_atom": -0.364, "structure_is_from": "the Materials Project"}, {"formula": "V3Ga", "space_group": "Fm-3m", "share_of_atoms": 0.267, "formation_energy_eV_per_atom": -0.278, "structure_is_from": "our own calculations"}], "energy_above_that_mixture_meV_per_atom": 101}, "structure": {"cell": {"a": 8.975, "b": 3.417, "c": 6.569, "beta": 132.66}, "sites": [["Ta", "2a", 0, 0, 0], ["V", "4i", 0.4001, 0, 0.6133], ["Ga", "4i", 0.1853, 0, 0.7724]], "relaxed_in": "r²SCAN", "before_relaxation": {"source": "a calculated one from the Alexandria database", "space_group": "C2/m", "cell": {"a": 9.082, "b": 3.403, "c": 6.63, "beta": 132.39}, "sites": [["Ta", "2a", 0, 0, 0], ["V", "4i", 0.3977, 0, 0.6126], ["Ga", "4i", 0.1847, 0, 0.773]]}}, "notes_on_the_results": {"notes": ["No lower state came from starting with parallel or opposed spins."]}, "run_times": {"relaxation_and_ground_state": ["The learned potential PET-OMat, first guess at the structure, which DFT may not use (5 atoms): 9 s on 4 vCPUs (Intel Xeon).", "r²SCAN single point, 8 runs (5 atoms): from 7 s (480 k-points, light settings) to 28 s (480 k-points, spin-polarised, light settings) on 4 vCPUs (Intel Xeon), summing to 1.7 min.", "r²SCAN single point, 4 runs (10 atoms, spin-polarised, light settings): from 8 s to 24 s (both of those: 288 k-points) on 16 vCPUs (Intel Xeon), summing to 53 s.", "r²SCAN relaxation, 2 runs (5 atoms, 6 steps): 7 s (540 k-points) and 18 s (1,296 k-points) on 16 vCPUs.", "r²SCAN single point with band energies (5 atoms, 648 k-points, bands at 792 k-points): 13 s on 16 vCPUs (Intel Xeon).", "r²SCAN single point with density of states (5 atoms, 288 k-points, 2,304-point k-mesh for the density of states): 8 s on 16 vCPUs (Intel Xeon).", "r²SCAN+SOC single point with density of states (5 atoms, 288 k-points, 2,304-point k-mesh for the density of states): 23 s on 16 vCPUs (Intel Xeon).", "Together these used 40 vCPU-minutes."]}}